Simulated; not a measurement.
{"formula": "KSn2I5", "space_group": "I4/mcm", "property": "lattice thermal conductivity", "of": {"temperature_K": 300}, "method": {"name": "harmonic phonons by finite displacements in r²SCAN+rVV10", "program": "Our DFT code for the forces and phonopy 4.13 for the interpolation, with our own scripts for the force constants and sums", "known_error": "In our tests of r²SCAN, 11 of 136 crystals with a measured structure had an imaginary mode, and in 7 crystals whose lowest mode was at 20i to 73i cm⁻¹, VASP's lay within 9 cm⁻¹ of it."}, "notes": ["Wavevectors q are in the reciprocal axes of the conventional cell.", "The values leave out spin–orbit coupling.", "The remaining notes are on the crystal's structure and ground state.", "The gap of a halide in r²SCAN+rVV10 is typically 25 to 35% too narrow, by our tests.", "With spin–orbit coupling a gap in r²SCAN+rVV10 is usually too narrow, so it needn't be nearer the real one than the gap without."], "values": {"conductivity_W_per_m_K": null}, "structure": {"cell": {"a": 8.832, "c": 15.467}, "sites": [["K", "4a", 0, 0, 0.25], ["Sn", "8h", 0.1759, 0.6759, 0], ["I", "4c", 0, 0, 0], ["I", "16l", 0.1588, 0.6588, 0.3603]], "relaxed_in": "r²SCAN+rVV10", "starting_structure": "a calculated one from the Materials Project"}, "ground_state": {"method": "r²SCAN+rVV10", "program": "our DFT code", "energy_above_hull_meV_per_atom": 4, "magnetic_order": "none"}, "notes_on_the_results": {"notes": ["No conductivity was calculated, since the Boltzmann equation needs every phonon to be real.", "There are imaginary modes at 3 of the 4 wavevectors that were calculated. The lowest calculated mode is 34i cm⁻¹ at q = (1/2, 1/2, 0). It has 91% of its kinetic energy on Sn, and moves the atoms mostly perpendicular to c. Sn moves furthest. So the crystal would distort at 0 K, unless zero-point motion prevents it. Heat can make such a structure stable, which harmonic phonons can't show."]}, "run_times": {"this_property": ["Our DFT code, r²SCAN+rVV10 single point (16 atoms, 4×4×4 k-mesh): 23 s on 4 vCPUs (AMD EPYC).", "Our DFT code, r²SCAN+rVV10 single point, 35 runs: from 20 s (16 atoms, 4×4×4 k-mesh) to 60 s (32 atoms, 32 k-points) on 16 vCPUs, summing to 24 min.", "Our DFT code, r²SCAN DFPT permittivity and Born charges with their ground state (16 atoms, 3×3×3 k-mesh, 4×4×4 k-mesh for the density and further k-points of its own for the field's response): 57 s on 16 vCPUs (AMD EPYC).", "phonopy, phonon spectrum and thermal properties from given force constants (16 atoms): 4 s on 4 vCPUs (AMD EPYC).", "phonopy, phonon density of states from given force constants (16 atoms): 3 s on 4 vCPUs (AMD EPYC).", "Together these used 6.8 vCPU-hours."]}}